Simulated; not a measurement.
{"formula": "K4AuHI2", "space_group": "P2/m", "property": "electric field gradients and quadrupole couplings", "method": {"name": "r²SCAN+rVV10", "program": "dft", "known_error": "These runs use's own PAW data, which differ from the ground state's."}, "notes": ["The gradients are for atoms at rest. Vzz is the tensor's principal value of largest size. A coupling is the size of eQVzz/h, for the isotope's tabulated quadrupole moment Q (Stone, IAEA, INDC(NDS)-0833, 2021). A site's number counts its element's sites in the structure's order.", "Spin–orbit coupling is left out, which can move the gradients at and beside Au and I. In our tests it moved some heavy elements' by next to nothing, and Bi's in Bi₂Se₃ by over half.", "Our tests had no ²H.", "The remaining notes are on the crystal's structure and ground state.", "In our tests on compounds of Rh, Ir, Pd, Pt or Au with oxygen or a halogen, the gap in r²SCAN+rVV10 was typically 30 to 50% narrower than HSE06's, which may itself be too wide.", "With spin–orbit coupling a gap in r²SCAN+rVV10 is usually too narrow, so it needn't be nearer the real one than the gap without."], "caution": "Some of these results are doubtful; see the notes after them.", "structure": {"cell": {"a": 8.115, "b": 4.685, "c": 8.155, "beta": 109.2}, "sites": [["K", "2m", 0.2177, 0, 0.7273], ["K", "2n", 0.2225, 0.5, 0.2572], ["Au", "1a", 0, 0, 0], ["H", "1f", 0, 0.5, 0.5], ["I", "1e", 0.5, 0.5, 0], ["I", "1g", 0.5, 0, 0.5]], "relaxed_in": "r²SCAN+rVV10", "starting_structure": "a calculated one from the Alexandria database"}, "values": {"sites": {"K1": {"Vzz_1e21_V_per_m2": -0.23, "asymmetry": 0.91, "isotope": "39K", "quadrupole_coupling_size_MHz": 0.337, "highest_NQR_line_MHz": 0.19}, "K2": {"Vzz_1e21_V_per_m2": -0.148, "asymmetry": 1.0, "isotope": "39K", "quadrupole_coupling_size_MHz": 0.216, "highest_NQR_line_MHz": 0.125}, "Au": {"Vzz_1e21_V_per_m2": -4.21, "asymmetry": 0.7, "Vzz_axis": "at 52° to its shortest bond (to K)", "isotope": "197Au", "quadrupole_coupling_size_MHz": 55.7, "highest_NQR_line_MHz": 30.0}, "H": {"Vzz_1e21_V_per_m2": -0.013, "asymmetry": 0.2, "isotope": "2H", "quadrupole_coupling_size_MHz": 0.0009, "highest_NQR_line_MHz": 0.0007}, "I1": {"Vzz_1e21_V_per_m2": 5.63, "asymmetry": 0.51, "isotope": "127I", "quadrupole_coupling_size_MHz": 93.7, "highest_NQR_line_MHz": 26.9}, "I2": {"Vzz_1e21_V_per_m2": 6.29, "asymmetry": 0.34, "isotope": "127I", "quadrupole_coupling_size_MHz": 105, "highest_NQR_line_MHz": 30.7}}}, "ground_state": {"method": "r²SCAN+rVV10", "program": "dft", "energy_above_hull_meV_per_atom": 80, "magnetic_order": "none"}, "notes_on_the_results": {"notes": ["By Löwdin's projections in the DFT code, Au's d orbitals hold 9.96 electrons, and dxy + dx²−y² − (dxz + dyz)/2 − dz² is 0.00, with z along the axis of Vzz. These counts move charge from anions to cations, so they compare only between sites with like neighbours, and to about 0.03 electron. A positive imbalance makes Vzz more positive, but uneven p orbitals, which aren't counted, often outweigh it.", "The gradient at Au is less sure than the known error says. Those of linear gold(I) were 11 to 38% too small, and those of square-planar gold(III) up to 1.9 mm/s off, most of all where the measured one is near zero.", "Where the asymmetry is near 1, Vzz's sign and axis say little."]}, "run_times": {"this_property": ["r²SCAN+rVV10 single point with electric field gradients (8 atoms, 120 k-points): 30 s on 4 vCPUs (Intel Xeon).", "r²SCAN+rVV10 single point (8 atoms, 120 k-points): 11 s on 4 vCPUs (AMD EPYC).", "Together these used 2.7 vCPU-minutes."]}}